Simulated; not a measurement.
{"title": "SiHCl(g) → SiHCl*, at the two atoms of one dimer (bare Ge and bare Ge) on otherwise H-covered Si(001)-2×1", "sort": "addition to dangling bonds", "process": "epitaxy on Si from the vapour, or its doping, pretreatment or contamination", "equation": "SiHCl(g) → SiHCl*", "surface": "H-covered Si(001)-2×1: rows of dimers, eight to a cell. Each dangling bond bears H, except at the reacting site. The site is the two atoms of one dimer (Ge and Ge), which are bare. What it costs to uncover a site isn't counted. In the equation, * marks a group on the surface.", "molecules": ["chlorosilylene"], "series": [{"series": "addition to dangling bonds, as the reaction changes (crystal: Si; face: (001)-2×1; cover of the other sites: H; at the two atoms of one dimer (bare Ge and bare Ge))", "what_changes": "the reaction", "here": "SiHCl(g) → SiHCl*"}, {"series": "addition to dangling bonds, as the site's atoms change (reaction: SiHCl(g) → SiHCl*; crystal: Si; face: (001)-2×1; cover of the other sites: H; site: the two atoms of one dimer)", "what_changes": "the site's atoms", "here": "at the two atoms of one dimer (bare Ge and bare Ge)"}, {"series": "addition to dangling bonds, as the cover of the other sites changes (reaction: SiHCl(g) → SiHCl*; crystal: Si; face: (001)-2×1; at the two atoms of one dimer (bare Ge and bare Ge))", "what_changes": "the cover of the other sites", "here": "H"}, {"series": "addition to dangling bonds, as the face changes (reaction: SiHCl(g) → SiHCl*; crystal: Si; cover of the other sites: H; site's atoms: Ge and Ge)", "what_changes": "the face", "here": "(001)-2×1, at the two atoms of one dimer (bare Ge and bare Ge)"}], "method": {"slab": "The slab has 7 atomic layers, and was built at the bulk's r²SCAN+rVV10 lattice constants. Its lowest two layers are held, as is the underside's ending of H. The top's reconstruction and cover were chosen, and weren't tested against others. For this record DFT relaxed all but the 64 held atoms of the slab's 158 (Ge₂Si₁₁₀H₄₆), in a periodic cell of 15.37 by 15.37 Å at 90° (2.36 nm²) that is 27.5 Å high.", "dft": "Plane-wave PAW DFT in our DFT code, with a cutoff of 510 eV (around which the plane waves fade out), the single k-point (0.25, 0.25), Gaussian smearing of 0.02 eV and a dipole correction. Each gas is one molecule in a box, at the same cutoff. Structures were converged on r²SCAN+rVV10's own forces, to 0.03 eV/Å unless a doubt says otherwise, by our optimiser, in which a learned potential only chooses the next point. Each energy is then a single point with a search for lower electronic states, magnetic ones included. The values in HSE06-D3(BJ), rev-vdW-DF2, RPBE and ωB97M-V are such single points on r²SCAN+rVV10's structures, and not those methods' own minima or saddles. RPBE has no dispersion term, so can put a state that dispersion binds, as it does a large adsorbed molecule, far too high.", "search": "Paths were searched with the potential PET-MAD (PET-MAD-S 1.6, learned from r²SCAN without spin), with D3(BJ) added. From 1 choice of reacting atoms it relaxed 98 poses with the bonds half made, tried to climb from 4 of them to saddles, and drove the bonds from 10 other starts, and found 10 paths, repeats included. 3 of the lowest paths were then tried in DFT. The record gives one that runs downhill from the gas if there is one, and otherwise the lowest, preferring those without side reactions. Each saddle has a negative curvature in DFT, and was followed down on both sides. A lower path, or another reaction altogether, may exist. Any barrier between the gas and the path's start wasn't searched for in DFT.", "zero_point_terms": "They are harmonic, from the vibrations of 9 atoms at and around the reacting bonds, with all the others held. Each is for r²SCAN+rVV10's own states, and needn't suit a method whose value is between others.", "warnings": "The optimiser's points go through the program's interface for dynamics, which can warn of a trajectory's energy whenever the search jumps to an unrelated structure. A real change of electronic state at a given structure shows against its single point, and is then listed as a doubt."}, "known_errors": ["This sort of step missed our check against measurements. Against the measured activation energy of acetylene's sticking on Si(001), with zero-point terms added and the lowest of our mechanisms, r²SCAN+rVV10 was 0.50 eV too low (311% of its size). On the same structures the error was 0.48 eV (302%) in HSE06-D3(BJ), 0.41 eV (255%) in rev-vdW-DF2, 0.01 eV (6%) in RPBE. An apparent activation energy of sticking is only a rough measure of the saddle's energy from the gas.", "In 94 random steps of this kind, a second search with two to four times the tries found a path more than 0.1 eV lower, or one with no barrier, in 6, where barriers averaged 1.0 eV. Six slower ones hadn't ended, and neither search can find a mechanism that wasn't among its routes.", "On our structures, mostly of non-metals, VASP's single points repeated 133 of r²SCAN+rVV10's barriers to 0.008 eV on average (1% of their mean size), and 159 reaction energies to 0.012 eV (1%). A finer k-mesh moved such values by under 0.01 eV on average (under 1%), and by 0.17 eV at most.", "Energies are electronic ones, extrapolated to no smearing, with no zero-point, thermal or entropy terms and no spin–orbit coupling. They hold for this slab and coverage, and the slab's size wasn't varied for this case."], "doubts": ["Some of these results are doubtful; see the notes after them."], "reacting_bonds": {"site_and_mechanism": "the Si atom bridges the two sites", "bonds_to_form": ["Si159–Ge11", "Si159–Ge12"]}, "outcome": "One saddle was found on the path.", "values": [{"quantity": "barrier", "definition": "The energy of the saddle less that of the path's start.", "eV": {"r²SCAN+rVV10": 0.16, "HSE06-D3(BJ)": 0.17, "rev-vdW-DF2": 0.13, "RPBE": 0.16, "ωB97M-V": 0.17}, "agreement": "The slab's 4 methods with dispersion span 0.04 eV, or 25% of r²SCAN+rVV10's value.", "zero_point_term_to_add_eV": {"r²SCAN+rVV10": -0.01}}, {"quantity": "saddle's energy from the gas", "definition": "The energy of the saddle less that of the reactants apart. It's negative where the saddle lies below the gas's level.", "eV": {"r²SCAN+rVV10": -1.82, "HSE06-D3(BJ)": -1.91, "rev-vdW-DF2": -1.56, "RPBE": -1.02, "ωB97M-V": -1.73}, "agreement": "The slab's 4 methods with dispersion agree on the sign, and span 0.35 eV, or 19% of r²SCAN+rVV10's value. RPBE, without dispersion, has the same sign as r²SCAN+rVV10.", "zero_point_term_to_add_eV": {"r²SCAN+rVV10": 0.05}}, {"quantity": "reverse barrier, with further reactions", "definition": "The energy of the saddle less that of the path's end. It isn't that of the equation as written, since other bonds have changed too (in the path's end, Ge11–Cl160 formed, and Si159–Cl160 parted).", "eV": {"r²SCAN+rVV10": 0.31, "HSE06-D3(BJ)": 0.32, "rev-vdW-DF2": 0.22, "RPBE": 0.06, "ωB97M-V": 0.14}, "agreement": "The slab's 4 methods with dispersion span 0.18 eV, or 58% of r²SCAN+rVV10's value.", "zero_point_term_to_add_eV": {"r²SCAN+rVV10": -0.02}}, {"quantity": "adsorption energy, with a bond of the step's already formed", "definition": "The energy of the path's start less that of the reactants apart. In that state Ge12–Si159 formed already, so the step has begun. Only places near the reacting sites were searched.", "eV": {"r²SCAN+rVV10": -1.98, "HSE06-D3(BJ)": -2.07, "rev-vdW-DF2": -1.69, "RPBE": -1.18, "ωB97M-V": -1.9}, "agreement": "The slab's 4 methods with dispersion agree on the sign, and span 0.38 eV, or 19% of r²SCAN+rVV10's value. RPBE, without dispersion, has the same sign as r²SCAN+rVV10.", "zero_point_term_to_add_eV": {"r²SCAN+rVV10": 0.07}}, {"quantity": "reaction energy, with further reactions", "definition": "The energy of the path's end less that of the reactants apart. It's negative where the step releases energy. The product is the minimum in which this path ends, and may not be the lowest. It isn't that of the equation as written, since other bonds have changed too (in the path's end, Ge11–Cl160 formed, and Si159–Cl160 parted).", "eV": {"r²SCAN+rVV10": -2.13, "HSE06-D3(BJ)": -2.23, "rev-vdW-DF2": -1.78, "RPBE": -1.08, "ωB97M-V": -1.87}, "agreement": "The slab's 4 methods with dispersion agree on the sign, and span 0.45 eV, or 21% of r²SCAN+rVV10's value. RPBE, without dispersion, has the same sign as r²SCAN+rVV10.", "zero_point_term_to_add_eV": {"r²SCAN+rVV10": 0.07}}], "rate_constants": {"about": "log₁₀ of rates in s⁻¹ over one saddle at one site, by harmonic transition-state theory. Each takes its method's energies, and r²SCAN+rVV10's quantum vibrations of the atoms that the zero-point terms cover, with those under 50 cm⁻¹ raised to that. The spread is that of the methods with dispersion. It isn't the whole error, since tunnelling, other paths, anharmonic motion and the other atoms' entropy are left out. None is given where a barrier is too low for the theory, or from a molecule that the method binds by under 3kT. They haven't been checked against measurements, and aren't rates of growth or etching.", "tables": [{"of": "From the path's start over the saddle. The molecule can desorb instead, so this doesn't rank gases by how readily they react.", "rates": [{"celsius": 400, "log10_per_second": {"r²SCAN+rVV10": 11.4, "HSE06-D3(BJ)": 11.4, "rev-vdW-DF2": 11.7, "RPBE": 11.5, "ωB97M-V": 11.4}, "spread_in_decades": 0.3}, {"celsius": 600, "log10_per_second": {"r²SCAN+rVV10": 11.7, "HSE06-D3(BJ)": 11.7, "rev-vdW-DF2": 11.9, "RPBE": 11.7, "ωB97M-V": 11.7}, "spread_in_decades": 0.2}, {"celsius": 800, "log10_per_second": {"r²SCAN+rVV10": 11.9, "HSE06-D3(BJ)": 11.9, "rev-vdW-DF2": 12.0, "RPBE": 11.9, "ωB97M-V": 11.9}, "spread_in_decades": 0.1}, {"celsius": 1000, "log10_per_second": {"r²SCAN+rVV10": 12.0, "HSE06-D3(BJ)": 12.0, "rev-vdW-DF2": 12.1, "RPBE": 12.0, "ωB97M-V": 12.0}, "spread_in_decades": 0.1}]}]}, "notes": ["In the potential, 6 of the 10 paths that were found reached the product with no saddle."], "states": {"about": "All of these are r²SCAN+rVV10's, unless a key names another method. An atom's number is its place in the cell, and a bonded neighbour is any atom within about 1.3 times the sum of the covalent radii, which at a saddle can be a mere contact. Energies count from the surface before the step, with any arriving gas far away. An imaginary wavenumber is from DFT's curvature along a direction that the optimiser's model gave, so its size is a lower limit. Stiff vibrations are the harmonic ones above 1300 cm⁻¹, of the atoms around the reacting bonds alone. Bader's charges are left out where their basins were doubtful, and on a slab with covalent bonds between like atoms, where their signs can mislead. Löwdin's are on another scale, and are too positive by the electrons that their orbitals miss, as their mean shows. A slab's gap and edges are those of the whole thin slab at its k-points, surface states and underside included, so they aren't the material's own. Those points omit Γ, so they can overstate even the slab's gap, and serve only to compare states. Where a molecule has no bound empty level, its LUMO is a state of its box. The dipole is the whole cell's, and is positive where its positive end is on top.", "in_order": [{"state": "the surface before the step", "is": "a minimum", "bonded_neighbours_Å": {"Ge11": "Si23 2.38, Si27 2.38, Ge12 2.48", "Ge12": "Si24 2.47, Si28 2.47, Ge11 2.48"}, "loewdin_charges_e": {"Ge11": 0.19, "Ge12": -0.16, "mean of all atoms": 0.04}, "gap_eV": {"r²SCAN+rVV10": 1.22, "HSE06-D3(BJ)": 1.64}, "band_edges_from_the_vacuum_eV": {"r²SCAN+rVV10": {"highest_filled": -5.28, "lowest_empty": -4.06}, "HSE06-D3(BJ)": {"highest_filled": -5.48, "lowest_empty": -3.83}}, "dipole_e_Å": 0.16}, {"state": "the arriving gas", "is": "a molecule of SiHCl", "stiff_vibrations_per_cm": [2000], "bonded_neighbours_Å": {"Si159": "H161 1.53, Cl160 2.08"}, "loewdin_charges_e": {"Si159": 0.46, "mean of all atoms": 0.06}, "homo_lumo_gap_eV": {"r²SCAN+rVV10": 2.43, "HSE06-D3(BJ)": 3.25}}, {"state": "the adsorbed complex", "is": "a minimum off the path, the lowest that was found with the gas whole, which may lie at another site", "energy_eV": -1.81, "lengths_Å": {"Si159–Ge11": 2.29, "Si159–Si27": 3.43}}, {"state": "the path's start", "is": "a minimum", "energy_eV": -1.98, "lengths_Å": {"Si159–Ge11": 3.41, "Si159–Ge12": 2.47}, "stiff_vibrations_per_cm": [2013], "bonded_neighbours_Å": {"Ge11": "Cl160 2.35, Si27 2.38, Si23 2.38, Ge12 2.48", "Ge12": "Si28 2.40, Si24 2.41, Si159 2.47, Ge11 2.48", "Si159": "H161 1.52, Cl160 2.43, Ge12 2.47"}, "loewdin_charges_e": {"Ge11": 0.24, "Ge12": -0.08, "Si159": 0.14, "mean of all atoms": 0.04}, "gap_eV": {"r²SCAN+rVV10": 1.76, "HSE06-D3(BJ)": 2.23}, "dipole_e_Å": -0.04, "other_bonds_since_the_reactants": "Ge11–Cl160 formed"}, {"state": "the saddle", "is": "a saddle", "energy_eV": -1.82, "lengths_Å": {"Si159–Ge11": 2.96, "Si159–Ge12": 2.38}, "imaginary_wavenumber_per_cm": 80, "stiff_vibrations_per_cm": [2022], "bonded_neighbours_Å": {"Ge11": "Cl160 2.26, Si27 2.39, Si23 2.39, Si159 2.96, Ge12 2.67", "Ge12": "Si159 2.38, Si28 2.41, Si24 2.41, Ge11 2.67", "Si159": "H161 1.52, Ge12 2.38, Ge11 2.96"}, "loewdin_charges_e": {"Ge11": 0.26, "Ge12": -0.06, "Si159": 0.18, "mean of all atoms": 0.04}, "gap_eV": {"r²SCAN+rVV10": 1.91, "HSE06-D3(BJ)": 2.37}, "dipole_e_Å": 0.01, "other_bonds_since_the_reactants": "Ge11–Cl160 formed, and Si159–Cl160 parted"}, {"state": "the path's end", "is": "a minimum", "energy_eV": -2.13, "lengths_Å": {"Si159–Ge11": 2.43, "Si159–Ge12": 2.31}, "stiff_vibrations_per_cm": [2013], "bonded_neighbours_Å": {"Ge11": "Cl160 2.23, Si27 2.39, Si23 2.40, Si159 2.43", "Ge12": "Si159 2.31, Si24 2.36, Si28 2.37", "Si159": "H161 1.52, Ge12 2.31, Ge11 2.43"}, "loewdin_charges_e": {"Ge11": 0.25, "Ge12": 0.1, "Si159": 0.03, "mean of all atoms": 0.04}, "gap_eV": {"r²SCAN+rVV10": 1.35, "HSE06-D3(BJ)": 1.79}, "dipole_e_Å": -0.11, "other_bonds_since_the_reactants": "Ge11–Cl160 formed, and Ge11–Ge12 and Si159–Cl160 parted"}]}, "structures": {"about": "Positions in Å of the reacting groups and the atoms that hold them, with the vacuum along +z. The slab is periodic in its plane, so two bonded atoms may be printed a cell apart. The minima and saddles are r²SCAN+rVV10's.", "the path's start": "Ge11 8.51 7.69 14.80; Ge12 10.97 7.69 15.12; Si23 7.77 5.68 13.75; Si24 11.45 5.75 13.78; Si27 7.77 9.69 13.74; Si28 11.44 9.62 13.78; Si159 10.52 7.80 17.56; Cl160 8.13 7.70 17.12; H161 10.55 6.28 17.60", "the saddle": "Ge11 8.40 7.69 14.91; Ge12 11.05 7.68 15.15; Si23 7.80 5.70 13.73; Si24 11.43 5.74 13.77; Si27 7.79 9.68 13.74; Si28 11.42 9.62 13.78; Si159 10.11 7.95 17.31; Cl160 7.29 7.64 16.88; H161 10.04 6.44 17.47", "the path's end": "Ge11 7.96 7.72 15.14; Ge12 11.08 7.66 14.95; Si23 7.75 5.75 13.79; Si24 11.53 5.69 13.74; Si27 7.76 9.66 13.76; Si28 11.46 9.66 13.74; Si159 9.72 7.56 16.81; Cl160 6.12 7.75 16.38; H161 9.72 6.04 16.81"}, "notes_on_the_results": {"doubts": ["By the path's end, Ge11–Cl160 formed, and Ge11–Ge12 and Si159–Cl160 parted too. The equation doesn't show that, and the energies include it.", "One of the potential's lowest adsorbed complexes reacted as DFT relaxed it, by this step or another, so there may be a way with no barrier, or a deeper well before the saddle."]}, "run_times": ["relaxations with the learned potential PET-MAD and D3(BJ) (158 atoms): 49 s on 8 vCPUs (AMD EPYC).", "search for the step's paths with the learned potential PET-MAD and D3(BJ) (161 atoms): 1,251 s on 16 vCPUs (AMD EPYC).", "r²SCAN+rVV10 relaxation in our DFT code, with the learned potential PET-MAD choosing the steps, 4 runs (158 to 161 atoms): 65 to 353 s each on 16 vCPUs (AMD EPYC, Intel Xeon).", "r²SCAN+rVV10 single point in our DFT code, with a search for lower electronic states, 7 runs (158 to 161 atoms): 97 to 344 s each on 16 vCPUs (AMD EPYC, Intel Xeon).", "r²SCAN+rVV10 relaxation of a molecule in our DFT code, with the learned potential PET-MAD choosing the steps (3 atoms): 22 s on 8 vCPUs (Intel Xeon).", "r²SCAN+rVV10 single point of a molecule in our DFT code, with a search for lower electronic states (3 atoms): 26 s on 8 vCPUs (AMD EPYC).", "r²SCAN+rVV10 search for saddles and their ends in our DFT code, with the learned potential PET-MAD choosing the steps (161 atoms): 2,148 s on 16 vCPUs (AMD EPYC).", "rev-vdW-DF2 single point of a molecule in our DFT code, with a search for lower electronic states (3 atoms): 26 s on 8 vCPUs (AMD EPYC).", "RPBE single point of a molecule in our DFT code, with a search for lower electronic states (3 atoms): 14 s on 8 vCPUs (AMD EPYC).", "HSE06-D3(BJ) single point of a molecule in our DFT code, with a search for lower electronic states (3 atoms): 21 s on 8 vCPUs (AMD EPYC).", "ωB97M-V single point of a molecule in our DFT code, with a search for lower electronic states (3 atoms): 48 s on 8 vCPUs (AMD EPYC).", "rev-vdW-DF2 single point in our DFT code, with a search for lower electronic states (158 atoms): 64 s on 16 vCPUs (AMD EPYC).", "RPBE single point in our DFT code, with a search for lower electronic states (158 atoms): 59 s on 16 vCPUs (AMD EPYC).", "HSE06-D3(BJ) single point in our DFT code, with a search for lower electronic states (158 atoms): 24 s on one H200.", "ωB97M-V single point in our DFT code, with a search for lower electronic states (158 atoms): 78 s on one H200.", "rev-vdW-DF2 single points on 3 structures in our DFT code, with a search for lower electronic states (161 atoms): 426 s on 16 vCPUs (AMD EPYC).", "RPBE single points on 3 structures in our DFT code, with a search for lower electronic states (161 atoms): 245 s on 16 vCPUs (AMD EPYC).", "HSE06-D3(BJ) single points on 3 structures in our DFT code, with a search for lower electronic states (161 atoms): 87 s on one H200.", "ωB97M-V single points on 3 structures in our DFT code, with a search for lower electronic states (161 atoms): 243 s on one H200.", "r²SCAN+rVV10 force constants by finite differences in our DFT code, 4 runs (158 to 161 atoms): 391 to 1,153 s each on 16 vCPUs (AMD EPYC).", "r²SCAN+rVV10 force constants by finite differences in our DFT code (3 atoms): 46 s on 8 vCPUs (AMD EPYC)."]}